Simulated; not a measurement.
{"formula": "Ba2NpMoO6", "space_group": "I4/m", "property": "relaxed structure and formation energy", "method": {"name": "r²SCAN+U (U = 1 eV on Np and 2.7 eV on Mo)", "program": "dft", "known_error": "On 18 oxides and halides of Np and Pu in our tests, each left out of the fit of its elements' energies, it missed measured formation enthalpies by 0.04 eV per atom on average, but, partly against estimated enthalpies, it put some halides 0.05 to 0.27 too low."}, "notes": ["A learned potential took the relaxation's first steps, and DFT finished it. No distortion of lower symmetry was looked for, except any that an order of spins or orbitals brings, so the crystal may be unstable against one.", "The values with spin–orbit coupling rest on a further run, with no atom moved and the spins started along c. All the others leave it out.", "The hull is built from a list of measured and predicted phases of these elements, in the same method. Most of those were relaxed by a learned potential and then loosely by DFT, which in a few left the potential's cell as it was.", "The energies of the metals with a U, and of O₂, F₂ and Cl₂, each have a shift that is fitted to measured formation enthalpies.", "A label such as O1 counts that element's sites, in the structure's order.", "The formation energy is relative to bcc Ba, Np's fitted energy, Mo's fitted energy and O₂'s fitted energy.", "Our list of phases has no other structure of this formula, so none was compared.", "The moments on neptunium are the spins alone, without the orbital moment, which opposes the spin and is usually as large or larger. The real moments on neptunium, and their order, may be quite different, or they may vanish.", "Neptunium has no stable isotope, so this crystal is radioactive.", "Its gap is called direct or indirect in the zone of the magnetic cell, which is twice as large as the crystal's primitive cell and folds its bands.", "The formation energy isn't corrected for spin–orbit coupling.", "The gap in r²SCAN+U may be too narrow, but a U on Mo or W can also open a gap in a crystal that is really a metal.", "r²SCAN+U can choose the wrong magnetic order, or give one to a crystal that really has none."], "caution": "Some of these results are doubtful; see the notes after them.", "values": {"formation_energy_eV_per_atom": -3.015, "energy_above_hull_meV_per_atom": 28, "band_gap_eV": 1.12, "gap_is_direct": false, "least_direct_gap_eV": 1.15, "density_g_per_cm3": 7.66, "volume_Å3_per_atom": 15.25, "magnetic_order": "antiferromagnetic", "kind_of_order_is_decided_in_this_method": true, "net_moment_μB_per_formula_unit": 0.0, "band_gap_with_spin_orbit_eV": 1.07, "dimensions_of_bonding": 3, "is_polar": false, "nearest_neighbours_Å": {"Mo–O": 2.12, "Np–O": 2.12, "Ba–O": 2.83}, "neighbours": {"Ba": "12 O (4 at 2.83, 4 at 2.98 and 4 at 3.20 Å) [BaO₁₂ cuboctahedron]", "Np": "6 O (4 at 2.12 and 2 at 2.19 Å) [NpO₆ octahedron]", "Mo": "6 O at 2.12 Å [MoO₆ octahedron]", "O1": "1 Mo at 2.12 Å, 1 Np at 2.19 Å and 4 Ba at 2.98 Å", "O2": "1 Mo at 2.12 Å, 1 Np at 2.12 Å and 4 Ba (2 at 2.83 and 2 at 3.20 Å)"}, "shortest_distances_of_other_pairs_Å": {"Ba–Np": 3.67, "Ba–Mo": 3.67}, "lowest_mixture_of_other_formulas": [{"formula": "BaNpO3", "space_group": "Pnma", "share_of_atoms": 0.5, "formation_energy_eV_per_atom": -3.444, "structure_is_by_analogy": true}, {"formula": "BaMoO3", "space_group": "P4/mmm", "share_of_atoms": 0.5, "formation_energy_eV_per_atom": -2.641, "structure_is_by_analogy": true}], "energy_above_that_mixture_meV_per_atom": 28}, "structure": {"cell": {"a": 5.952, "c": 8.613}, "sites": [["Ba", "4d", 0, 0.5, 0.25], ["Np", "2a", 0, 0, 0], ["Mo", "2b", 0, 0, 0.5], ["O", "4e", 0, 0, 0.2538], ["O", "8h", 0.2186, 0.2823, 0]], "relaxed_in": "r²SCAN+U (U = 1 eV on Np and 2.7 eV on Mo)", "before_relaxation": {"source": "a calculated one from the Alexandria database", "space_group": "C2/m", "cell": {"a": 10.495, "b": 6.053, "c": 6.088, "beta": 125.43}, "sites": [["Ba", "4i", 0.2494, 0, 0.7479], ["Np", "2a", 0, 0, 0], ["Mo", "2d", 0, 0.5, 0.5], ["O", "4i", 0.2501, 0, 0.2084], ["O", "8j", 0.0216, 0.2504, 0.2718]]}}, "notes_on_the_results": {"notes": ["The crystal's relaxation began in space group C2/m with 10 atoms in the primitive cell, and ended within 0.03 Å of the higher symmetry of space group I4/m.", "Through its 12 O, Ba shares faces with 6 Ba, 4 Np and 4 Mo, and corners with 12 Ba. Through its 6 O, Np shares faces with 8 Ba, and corners with 6 Mo. Through its 6 O, Mo shares faces with 8 Ba, and corners with 6 Np.", "Occupations of the f and d shells' natural orbitals, out of 1 for each spin, with U = 2.7 eV on Mo and 1 eV on Np: Np, majority 1.00, 0.99, 0.30, 0.26, 0.18, 0.17, 0.11 and minority 0.18, 0.17, 0.14, 0.10, 0.08, 0.06, 0.00; Mo, majority 0.96 × 2, 0.95, 0.31, 0.30 and minority 0.27 × 2, 0.13, 0.12, 0.11. These 5f orbitals are found without spin–orbit coupling, which would mix them, so the real states are combinations of them.", "The electrons with a U may settle in several states, and this is the lowest that a search found in this cell. The orbitals with a U have less symmetry than the starting structure, and the atoms were free to follow. An order of f orbitals can distort a crystal far more here than it really does."]}, "run_times": {"relaxation_and_ground_state": ["The learned potential PET-OMat, first guess at the structure, which DFT may not use (10 atoms): 8 s on 4 vCPUs (AMD EPYC).", "r²SCAN+U single point, 10 runs (10 atoms): from 25 s (48 k-points, light settings) to 58 s (4×4×4 k-mesh, spin-polarised) on 4 vCPUs (Intel Xeon), summing to 6.9 min.", "r²SCAN+U single point, 18 runs (spin-polarised): from 10 s (20 atoms, 24 k-points, light settings) to 86 s (20 atoms, 72 k-points, light settings) on 16 vCPUs, summing to 8.4 min.", "r²SCAN+U search for the lowest filling of the orbitals, 3 runs (spin-polarised, light settings): from 41 s (10 atoms, 3×3×3 k-mesh) to 81 s (10 atoms, 16 k-points) on 4 vCPUs (Intel Xeon), summing to 2.9 min.", "r²SCAN+U relaxation, 8 runs (spin-polarised): from 52 s (10 atoms, 4×4×4 k-mesh, 2 steps) to 8.6 min (20 atoms, 36 k-points, 25 steps) on 16 vCPUs, summing to 19 min.", "r²SCAN+U relaxation, unconverged (10 atoms, 4×4×4 k-mesh, spin-polarised, 30 steps): 5.6 min on 16 vCPUs (AMD EPYC).", "r²SCAN+U single point with band energies, 3 runs (20 atoms, spin-polarised): from 25 s (24 k-points, bands at 13 k-points) to 3.2 min (126 k-points, bands at 132 k-points) on 16 vCPUs, summing to 5.2 min.", "r²SCAN+U+SOC single point with band energies (20 atoms, 24 k-points, bands at 13 k-points): 2.4 min on 16 vCPUs (AMD EPYC).", "Together these used 12 vCPU-hours."]}}